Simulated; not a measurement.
{"defect": "interstitial O", "stack": "monoclinic HfO₂(010) between TiN(001) electrodes with 3.7 more O per nm²", "series": ["Interstitial O, in a stack of monoclinic HfO₂(010) between TiN(001) electrodes with 3.7 more O per nm², by its depth", "Interstitial O inside the electrode, for monoclinic HfO₂ between electrodes, by the electrode"], "model": "The clean cell has 296 atoms and an area of 107 Å², with sides of 10.6 and 10.7 Å. It repeats the electrode and the oxide with no vacuum, so it's a shorted capacitor with two interfaces, whose outer planes of metal are 21.8 Å apart. The electrode is 5 atomic planes of rock-salt TiN(001). It's strained by +2.5% and −3.0% in the plane, to fit the oxide, which has r²SCAN's lattice. The oxide has 4 O atoms beyond its formula for each interface. From interface 1 to 2, its planes of 8 cations have 12, 16, 16, 16, 16, 16, 16 and 12 O atoms before, between and after them. The learned potential PET-MAD annealed its faces from 2200 K, with springs that kept the electrode whole and the layers from mixing. r²SCAN took the lowest of 3 such stacks, tried 14 local disturbances on it (none of the last round lowered it by over 0.06 eV), and relaxed its atoms and period. It is one model, and a real interface has many structures. ", "method": "Plane-wave PAW DFT, with waves that fade out about a cutoff of 510 eV and end at 561, a shifted 2×2×1 k-mesh and 0.2 eV of Gaussian smearing, extrapolated to none. The meta-GGA r²SCAN relaxed all the atoms. The screened hybrid HSE06, the meta-GGA LAK and the GGA PBEsol are single points on its structures. Each functional's last run had a search for lower electronic states, and a free spin unless a note says otherwise. A hybrid gives the oxide the widest gap of these, and is the least suited to the metal. The learned potential PET-MAD tried it in 14 voids of this region, and relaxed 30 more starts around the best. r²SCAN relaxed 5 of the resulting forms. Before r²SCAN's lowest form was chosen, another learned potential relaxed 64 distortions of the best so far, and r²SCAN relaxed 3 of the new forms that it gave. The lattice is the clean stack's. Every formation energy includes r²SCAN's step to a 4×4×1 mesh, which is +0.01 eV. The oxide's band edges are its bulk's in the same functional, lined up by the potential at its inner atoms. The cell is neutral, so any charge on the defect comes from the electrodes, whose Fermi level sets it. Every value is for this cell's 9.4 × 10¹³ defects per cm², with no correction to a lone defect. Inside the oxide that density favours smaller charges, lowers a positive defect's levels and raises a negative one's. No value has vibrations or temperature.", "known_errors": "Against 10 measured barriers for electrons, in stacks with stoichiometric interfaces, HSE06 was 1.34 eV off on average (42% of their size), mostly too low. That failed our check, as it did no better between like cases than predicting no change. Against 8 measured barriers for electrons, in stacks with oxidised interfaces, HSE06 was 0.80 eV off on average (25% of their size), mostly too low. That failed our check, as it did no better between like cases than predicting no change. A defect's shift of the barrier had the measured sign in 9 of 9 cases in HSE06, as a median over sites, though 7 of those medians were under 0.1 eV. No formation energy or size of a shift was checked. Where this model's barriers differ from a real gate's, a defect inside the oxide can take another charge there, and its energy differs by about its charge times that. In r²SCAN, doubling the cell's area (at one k-point) lowered the formation energies of charged defects inside the oxide by 0.07 to 0.21 eV in HfO₂ (four cases, averaging 3.5% of their mean size) and by 0.4 to 0.5 eV in SiO₂ (three, 23%). It moved two in amorphous Al₂O₃ by −0.1 and +0.7 eV, the second of which had rebuilt the small cell's glass, and two at an interface by up to 0.06 eV. A harder search, from other random starts, agreed within 0.02 eV in 22 of 23 sampled cases, and lowered one O vacancy in a glass by 1.4 eV (23%). Both used only PET-MAD. Further starts from another learned potential lowered 5 of 50 cases by over 0.1 eV, by a median of 0.4 eV (19%) and up to 4.8, and the method says whether this case had those. No search annealed, so a lower form can still be missed, above all in a glass.", "notes": ["The barrier's shift is this form's, and not the defect's in general. In r²SCAN another form, in which no atom has left its site, is 0.51 eV higher, and at this cell's density shifts it by +0.04 eV instead of −0.16."], "conventions": "A formation energy exchanges atoms with O₂ molecules. Edges and peaks count from the Fermi level, and the near atoms' places from the defect, with z rising through the oxide from interface 1 to 2. The barrier runs from the Fermi level to the oxide's conduction edge. The bands' shift fades towards a far electrode because the two are shorted. The barrier's shift follows that of the bands back to the nearer interface, and a positive one raises the electrode's effective work function.", "formation_energy_eV": {"HSE06": 1.03, "LAK": 1.27, "r²SCAN": 0.92, "PBEsol": 0.6}, "electron_barrier_of_the_clean_interface_eV": {"HSE06": 1.96, "LAK": 1.81, "r²SCAN": 1.71, "PBEsol": 1.47}, "shift_of_that_barrier_eV": {"HSE06": -0.15, "LAK": -0.16, "r²SCAN": -0.16, "PBEsol": -0.14}, "agreement_of_the_functionals": {"formation_energy": "the same sign in all, with a spread of 0.67 eV, or 70% of its mean size", "shift_of_the_barrier": "the same sign in all, with a spread of 0.02 eV, or 13% of its mean size"}, "relaxed_structure": {"r²SCAN": {"bonds_angstrom": {"O297": {"Ti71": 2.05, "Ti96": 2.13, "Ti95": 2.14, "Ti93": 2.24, "Ti92": 2.29}}, "new_bonds_between_host_atoms_angstrom": {"N89–N107": 1.32, "N89–Ti112": 1.99}, "broken_bonds_angstrom": {"Ti71–N89": 4.3, "N89–Ti93": 2.86, "N89–Ti95": 3.42, "N89–Ti96": 4.02, "N107–Ti119": 2.79}, "largest_move_of_a_host_atom_angstrom": {"within 5 Å": 2.25, "beyond": 0.21}, "near_atoms_angstrom": {"O297": [0.0, 0.0, 0.0], "Ti71": [0.0, 0.09, -2.05], "Ti96": [-0.3, -2.1, 0.14], "Ti95": [2.1, -0.33, 0.19], "Ti93": [-2.17, 0.53, 0.19], "Ti92": [0.31, 2.26, 0.26], "N89": [-0.17, 1.45, 2.03], "N69": [-0.31, -2.01, -1.95], "N68": [2.05, -0.32, -1.93], "N90": [-2.36, -1.57, 0.21], "Ti119": [0.18, -0.27, 2.83], "N60": [-2.06, 0.52, -1.93], "N59": [0.31, 2.19, -1.88], "N88": [2.35, 1.79, 0.25], "N83": [1.75, -2.42, 0.21], "N117": [-0.29, -2.04, 2.2], "N116": [2.03, -0.35, 2.31]}}}, "other_minima_without_the_electronic_search": {"r²SCAN": [{"eV_higher": 0.51, "bonded_to": "four Ti"}, {"eV_higher": 0.59, "bonded_to": "four Ti"}, {"eV_higher": 0.74, "bonded_to": "four Ti"}, {"eV_higher": 0.8, "bonded_to": "six Ti"}, {"eV_higher": 0.96, "bonded_to": "three Ti and one N"}, {"eV_higher": 1.11, "bonded_to": "three Ti and one N"}]}, "electrons": {"HSE06": {"oxide_edges_nearest_the_defect_in_the_clean_stack_eV": {"valence": -3.72, "conduction": 1.96}, "bader_charges": {"O297": -1.42, "Ti71": 1.87, "Ti96": 1.95, "Ti95": 1.94, "Ti93": 1.97, "Ti92": 1.93}, "their_changes_from_the_clean_stack": {"Ti71": 0.05, "Ti96": 0.02, "Ti95": 0.04, "Ti93": 0.05, "Ti92": 0.03}, "spin_on_the_near_atoms_muB": 0.0, "shift_of_the_oxide's_bands_eV_by_distance_from_that_interface": {"4 Å": -0.1, "8 Å": -0.09, "11 Å": -0.03, "14 Å": 0.0, "17 Å": 0.04}}, "LAK": {"oxide_edges_nearest_the_defect_in_the_clean_stack_eV": {"valence": -2.99, "conduction": 1.81}, "bader_charges": {"O297": -1.41, "Ti71": 1.9, "Ti96": 1.97, "Ti95": 1.95, "Ti93": 1.97, "Ti92": 1.94}, "their_changes_from_the_clean_stack": {"Ti71": 0.04, "Ti96": 0.02, "Ti95": 0.03, "Ti93": 0.03, "Ti92": 0.02}, "spin_on_the_near_atoms_muB": 0.0, "shift_of_the_oxide's_bands_eV_by_distance_from_that_interface": {"4 Å": -0.11, "8 Å": -0.1, "11 Å": -0.05, "14 Å": -0.01, "17 Å": 0.02}}, "r²SCAN": {"oxide_edges_nearest_the_defect_in_the_clean_stack_eV": {"valence": -2.87, "conduction": 1.71}, "bader_charges": {"O297": -1.39, "Ti71": 1.83, "Ti96": 1.9, "Ti95": 1.89, "Ti93": 1.91, "Ti92": 1.88}, "their_changes_from_the_clean_stack": {"Ti71": 0.04, "Ti96": 0.02, "Ti95": 0.04, "Ti93": 0.04, "Ti92": 0.02}, "spin_on_the_near_atoms_muB": 0.0, "shift_of_the_oxide's_bands_eV_by_distance_from_that_interface": {"4 Å": -0.1, "8 Å": -0.1, "11 Å": -0.04, "14 Å": -0.01, "17 Å": 0.02}}, "PBEsol": {"oxide_edges_nearest_the_defect_in_the_clean_stack_eV": {"valence": -2.5, "conduction": 1.47}, "bader_charges": {"O297": -1.33, "Ti71": 1.74, "Ti96": 1.8, "Ti95": 1.79, "Ti93": 1.81, "Ti92": 1.78}, "their_changes_from_the_clean_stack": {"Ti71": 0.04, "Ti96": 0.02, "Ti95": 0.04, "Ti93": 0.04, "Ti92": 0.03}, "spin_on_the_near_atoms_muB": 0.0, "shift_of_the_oxide's_bands_eV_by_distance_from_that_interface": {"4 Å": -0.1, "8 Å": -0.09, "11 Å": -0.04, "14 Å": -0.01, "17 Å": 0.02}}}, "run_times": ["survey of an interstitial's places with the learned potential PET-MAD (297 atoms): 100 s on 16 vCPUs (AMD EPYC).", "search of the defect's forms with the learned potential PET-MAD (297 atoms): 338 s on 16 vCPUs (AMD EPYC).", "relaxation with r²SCAN, 9 runs (296 to 297 atoms): 136 to 557 s each on 16 vCPUs (AMD EPYC).", "single point with r²SCAN, 4 runs (296 to 297 atoms): 256 to 1,162 s each on 32 vCPUs (AMD EPYC).", "relaxations with a learned potential, and not DFT (297 atoms): 14 s on one shared H100.", "single point with HSE06 (296 atoms): 221 s on one H100.", "single point with HSE06 (297 atoms): 282 s on one H200.", "single point with LAK, 2 runs (296 to 297 atoms): 731 to 1,495 s each on 32 vCPUs (AMD EPYC).", "single point with PBEsol, 2 runs (296 to 297 atoms): 474 to 866 s each on 32 vCPUs (AMD EPYC)."]}